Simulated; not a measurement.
{"formula": "Fe2Ti3Nb(PO4)6", "space_group": "P1", "property": "orbital make-up of the electronic states", "method": {"name": "r²SCAN+U (U = 2.5 eV on Fe and 1.4 eV on Ti), with Löwdin's projections of the states", "program": "our DFT code", "known_error": "In our tests on eleven compounds of Cr to Ni, VASP's U, which acts on other orbitals than our DFT code's, gave the d states 1 to 9 points more of the valence edge, in one made the lowest empty state another band's, and moved the d states' centre up by up to 0.4 eV and the anion's p down by up to 0.6 in the five where those were compared, while another choice of orbitals often changes a share by 10 to 60% of itself."}, "notes": ["Our DFT code projects the states on free atoms' orbitals, made orthogonal by Löwdin's method, and our own script averages over energy, so counts and shares are approximate.", "A shell's centre is the mean energy of the middle 80% of its filled states, over all its element's atoms, and its marks are the means around their 10% and 90% points. Its count includes its share of the bonds, so a formally empty shell has one too.", "What a shell has below the lowest energy that is counted, as in the 2s bands of N, O and F, is left out, so its count can be short.", "Energies are from the valence-band top, and states are counted down to −12 eV. A shell may have gaps between its marks, so its centre is a mean and needn't be a level. Weight in a distant band can pull a mark far out, and the centre too.", "The U lowers the filled states of the shell that it acts on and raises the empty ones, so these figures depend on its size.", "The shares of the highest filled and the lowest empty state are means over any states that are degenerate with them. Those within 0.3 eV can differ, since a flatter band nearby can outweigh that state.", "The rest of the states lies in shells that aren't named, such as most elements' outer s, or in no orbital, as between the atoms. Most metals' empty p shells aren't projected on, so their neighbours' counts and shares take in part of that weight.", "The remaining notes are on the crystal's structure and ground state.", "r²SCAN+U can choose the wrong magnetic order, or give one to a crystal that really has none.", "With a U, an order of the d orbitals can distort a crystal far more than it really does."], "caution": "The crystal's structure or ground state is in some doubt; see the notes after the results.", "values": {"filled_shells": {"Fe 3d": {"electrons_per_atom": 6.2, "centre_eV": -4.49, "lower_mark_eV": -7.0, "upper_mark_eV": -1.5}, "Ti 3d": {"electrons_per_atom": 2.0, "centre_eV": -4.72, "lower_mark_eV": -9.2, "upper_mark_eV": -0.2}, "Nb 4d": {"electrons_per_atom": 2.8, "centre_eV": -5.76, "lower_mark_eV": -10.3, "upper_mark_eV": 0.0}, "P 3p": {"electrons_per_atom": 1.0, "centre_eV": -7.94, "lower_mark_eV": -9.2, "upper_mark_eV": -5.1}, "O 2p": {"electrons_per_atom": 5.0, "centre_eV": -5.7, "lower_mark_eV": -9.3, "upper_mark_eV": -3.3}}, "shares_within_0.3_eV_of_the_valence_band_top_percent": {"Ti 3d": 55, "Nb 4d": 20, "O 2p": 12, "Fe 3d": 7, "P 3p": 1, "the rest": 5}, "shares_within_0.3_eV_of_the_conduction_band_bottom_percent": {"Ti 3d": 79, "O 2p": 13, "Nb 4d": 2, "P 3p": 2, "Fe 3d": 1, "the rest": 4}, "shares_of_the_highest_filled_state_percent": {"Nb 4d": 49, "O 2p": 16, "Ti 3d": 15, "Fe 3d": 13, "P 3p": 1, "the rest": 6}, "shares_of_the_lowest_empty_state_percent": {"Ti 3d": 77, "O 2p": 13, "Nb 4d": 3, "Fe 3d": 2, "P 3p": 1, "the rest": 4}}, "structure": {"cell": {"a": 8.492, "b": 8.541, "c": 8.563, "alpha": 61.2, "beta": 61.34, "gamma": 61.36}, "sites": [["Fe", "1a", 0, 0, 0], ["Fe", "1a", 0.4993, 0.4986, 0.4956], ["Ti", "1a", 0.1428, 0.1442, 0.1428], ["Ti", "1a", 0.6448, 0.6446, 0.6452], ["Ti", "1a", 0.8611, 0.8579, 0.8581], ["Nb", "1a", 0.3588, 0.3579, 0.3567], ["P", "1a", 0.0407, 0.4583, 0.7557], ["P", "1a", 0.2543, 0.9486, 0.5434], ["P", "1a", 0.456, 0.7578, 0.036], ["P", "1a", 0.5481, 0.2522, 0.9506], ["P", "1a", 0.7574, 0.0387, 0.4582], ["P", "1a", 0.9481, 0.5441, 0.2534], ["O", "1a", 0.0088, 0.6122, 0.817], ["O", "1a", 0.0505, 0.2661, 0.9108], ["O", "1a", 0.0979, 0.9395, 0.7356], ["O", "1a", 0.1073, 0.4983, 0.3234], ["O", "1a", 0.1933, 0.986, 0.3862], ["O", "1a", 0.2351, 0.4391, 0.5934], ["O", "1a", 0.2617, 0.9127, 0.0467], ["O", "1a", 0.3247, 0.1072, 0.4976], ["O", "1a", 0.3903, 0.1904, 0.9883], ["O", "1a", 0.416, 0.7561, 0.5624], ["O", "1a", 0.437, 0.5963, 0.2294], ["O", "1a", 0.5028, 0.3214, 0.1088], ["O", "1a", 0.5056, 0.6856, 0.8793], ["O", "1a", 0.5671, 0.4133, 0.7594], ["O", "1a", 0.5952, 0.2331, 0.4389], ["O", "1a", 0.6107, 0.8207, 0.0025], ["O", "1a", 0.6847, 0.8808, 0.5089], ["O", "1a", 0.7417, 0.0945, 0.9429], ["O", "1a", 0.7555, 0.5628, 0.415], ["O", "1a", 0.8197, 0.0063, 0.6119], ["O", "1a", 0.8822, 0.5092, 0.6833], ["O", "1a", 0.9112, 0.0506, 0.2652], ["O", "1a", 0.9409, 0.7356, 0.0958], ["O", "1a", 0.9852, 0.3869, 0.193]], "relaxed_in": "r²SCAN+U (U = 2.5 eV on Fe and 1.4 eV on Ti)", "starting_structure": "a calculated one from the Alexandria database"}, "ground_state": {"method": "r²SCAN+U", "program": "our DFT code", "energy_above_hull_meV_per_atom": 31, "magnetic_order": "antiferromagnetic", "kind_of_order_is_decided_in_this_method": false}, "notes_on_the_results": {"notes": ["The remaining notes are on the crystal's structure and ground state.", "The crystal's structure is within 0.1 Å of space group R3.", "The crystal's relaxation began in space group R3 with 36 atoms in the primitive cell, and didn't keep that symmetry.", "The magnetic order is undecided, since the lowest states are too close to rank with confidence.", "The electrons with a U may settle in several states, and this is the lowest that a search found in this cell.", "The crystal has moments on Nb, which has no U, and in our tests on such compounds the gap in r²SCAN+U was typically a third of HSE06's."]}, "run_times": {"this_property": ["Our DFT code, r²SCAN+U single point with density of states (72 atoms, 48 k-points, 256-point k-mesh for the density of states, spin-polarised): 57 min on 16 vCPUs (AMD EPYC)."]}}